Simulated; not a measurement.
{"formula": "LaRhF6", "space_group": "Fm-3m", "property": "large polarons", "method": {"name": "r²SCAN, by Fröhlich's model and Feynman's solution of it, from the band masses, the Born charges and the vibrations at Γ", "program": "dft", "known_error": "In our tests on six simple semiconductors and halides, the electrons' coupling lay within 20% of the value that follows from measurements in five (listed by Devreese, arXiv:cond-mat/0004497) and was half of it in CuCl (whose measured phonon we took from memory), and holes, edges of d or f bands and compounds of Pb, Bi or Po weren't tested."}, "notes": ["Masses are in electron masses, at the polar phonons' energy from each band edge, and α is the Fröhlich coupling. The model leaves out short-range forces, which can trap a carrier whatever its α.", "The remaining notes are on the crystal's structure and ground state.", "In our tests on compounds of Rh, Ir, Pd, Pt or Au with oxygen or a halogen, the gap in r²SCAN was typically 30 to 50% narrower than HSE06's, which may itself be too wide."], "caution": "Some of these results are doubtful; see the notes after them.", "values": {"electron_frohlich_coupling": null, "electron_polaron_binding_meV": null, "electron_polaron_mass_m_e": null, "hole_frohlich_coupling": null, "hole_polaron_binding_meV": null, "hole_polaron_mass_m_e": null, "mean_longitudinal_polar_phonon_meV": null}, "structure": {"cell": {"a": 8.586}, "sites": [["La", "4a", 0, 0, 0], ["Rh", "4b", 0.5, 0.5, 0.5], ["F", "24e", 0.2702, 0, 0]], "relaxed_in": "r²SCAN", "starting_structure": "a calculated one from the Alexandria database"}, "ground_state": {"method": "r²SCAN", "program": "dft", "energy_above_hull_meV_per_atom": 105, "magnetic_order": "none"}, "notes_on_the_results": {"notes": ["A vibration at Γ is too near zero to tell whether the crystal would distort. It lies at 28i cm⁻¹, and its kinetic energy is 100% F.", "ε∞ is 2.37. What follows is for the undistorted crystal, and leaves out any vibration that stays imaginary with the long wave's own field. By the others, 1/ε∞ − 1/ε₀, as a mean over directions, is 0.229. The longitudinal polar modes that screen most lie between 25 and 77 meV. One mean stands for them only roughly. Of all this, only ε∞ counts as a value.", "Electrons, at Γ: the conductivity mass is 1.5, and α uses ⟨√m⟩² = 2.2, over 2 bands. Summed over the polar modes, α is 5.65, and with a mean phonon of 53 meV the length √(ħ/2mω) is 5.7 Å. The polaron is bound by 331 meV, and its mass is 15. With the band's anisotropy, the coupling is taken to add to the polaron's mass as α = 6.55 would in a round band. The bands' mixing, which is left out, would make the polaron heavier. By direction and band, the masses run from about 0.68 to 23 or more, so one mass stands for them only roughly. The polaron's binding and mass are unsure, since so strongly coupled a carrier may well trap itself and hop, which a large polaron's model doesn't describe. At 0.73 Å⁻¹ from this edge the band is still within 0.03 eV of it, where even the heaviest fitted mass would put it 0.09 eV away. So the band is flatter along that way than the model takes it to be, or has another valley there, and these carriers' values are rough. None of these numbers for the electrons counts as a value, since the crystal may distort.", "Holes, at X: their bands are flat in some direction, so they have no mass, and the model doesn't apply."]}, "run_times": {"this_property": ["r²SCAN DFPT Γ-point phonons, permittivity and Born charges with their ground state (8 atoms, 5×5×5 k-mesh, further k-points of its own for the field's response): 20 s on 16 vCPUs (Intel Xeon).", "r²SCAN single point with band energies, 4 runs (8 atoms, 4×4×4 k-mesh): from 7 s (bands at 1 k-point) to 8 s (bands at 10 k-points) on 4 vCPUs (Intel Xeon), summing to 31 s.", "Together these used 7.4 vCPU-minutes."]}}